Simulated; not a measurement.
{"step": "Ru(tmm)(CO)3* → Ru(tmm)(CO)2* + CO*", "covered_by": "Al*, 24 in the cell, or 14.9 a nm²", "abbreviations": {"tmm": "trimethylenemethane, C4H6"}, "face": "RuAl(100)", "about": "Part of a network of reactions for the thermal atomic layer deposition of RuAl on itself. The slab was cut from the crystal at rev-vdW-DF2's lattice (a = 2.993 Å), and is 8.8 Å thick, with its lowest 57% of atoms held and Al outermost. In rev-vdW-DF2 it had the lowest surface energy of 8 endings of 5 low-index faces that aren't polar, each in its smallest cell, at chemical potentials midway between those of the film's equilibria with its two neighbouring solids. In rev-vdW-DF2's tests of this slab with Cl, CO and an adatom, a finer k-mesh than the energies' moved an energy of adsorption by up to 0.02 eV (0.9%), a wider cell (where the site was the same) by 0.02 eV (0.9%), and more held layers by 0.02 eV (1.2%), where the percentages are of those energies' mean size.", "method": "Plane-wave PAW DFT in our DFT code. rev-vdW-DF2 made the structures and vibrations, from starts that learned potentials proposed, and r²SCAN+rVV10, optB88-vdW and RPBE are single points on those structures. optB88-vdW is close kin to rev-vdW-DF2, so their agreement shows little. RPBE has no dispersion, so it binds large fragments too weakly, to the slab and to each other. A star marks what is adsorbed. Energies are electronic, with no zero-point energy unless they say so. PET-MAD ran with D3 dispersion. The slab is Al72Ru54, with its lowest 72 atoms held, in a cell of 1.61 nm² by 27.5 Å, with a dipole correction. Its k-mesh is 2×2 shifted for structures and 3×3 for energies, which are extrapolated from a Gaussian smearing of 0.2 eV. Each energy had a search for lower electronic states. rev-vdW-DF2's also tested for a magnet, and the other methods have spin only where it found one. In a bond or a structure the slab's atoms are marked (s) and the layer's (l), and z is from the slab's highest atom under the layer alone. Atoms count as bonded within 1.22 times the sum of their covalent radii plus 0.1 Å, and hollows of different stacking aren't told apart. Wavenumbers are with the slab held still, so by the reduced mass the stretch of a bond to one of its atoms is too low, by up to about half where that atom is much the lighter. The layer is held still too, so the stretch of a heavy atom's bond to one of its light atoms can be several times too low. The layer serves as the surface. Its atoms stay near their places in the lowest arrangement found in which all touch the slab, and none of the slab's moves by over about 1.8 Å. Each energy is taken against that layer alone. Whatever the equation names is added to the whole layer. Whether such a layer would form, or last at a process's temperature, isn't tested here. Each reactant and product is at its lowest found, in a cell of its own with the whole layer.", "the_layer_alone_in_rev-vdW-DF2": {"copies_by_their_bonds": {"Al to 4 Al and 1 Ru": 12, "Al to 4 Al": 6, "no bond to the slab": 6}, "contacts_of_bonding_length_between_copies": {"Al–Al": 60}}, "search": "The learned potential PET-MAD began 18 scans and 40 guesses with the bonds half made, and refined the lowest. DFT tried 1 of its lowest paths, and a lower one may exist. Moves between sites are taken to be faster than the step.", "known_errors": ["Against 15 barriers of small molecules on Ru, Rh, Ir and NiAl, derived from measurements (three are those of functionals that match molecular beams, one of them RPBE), the mean absolute error was 0.41 eV (46% of the mean size) in rev-vdW-DF2, 0.50 (55%) in r²SCAN+rVV10, 0.35 (39%) in optB88-vdW and 0.16 (18%) in RPBE. On average rev-vdW-DF2 put the 7 from the gas 0.56 eV (77%) too low, the 5 splittings on the surface 0.29 eV (31%) too low and the 3 recombinations 0.28 eV (22%) too high. In rev-vdW-DF2, 29 differences between them of over 0.2 eV (0.87 on average) were 58% off, and 86% had the right sign. So rev-vdW-DF2 missed our pass mark (0.2 eV and 25%, with differences under 50% off and 85% right in sign). RPBE met it. Trends between faces are barely tested. No measured case had a halogen, a precursor or a large ligand, or was on Mo or a silicide.", "In all 26 whole reactions that were checked against tabulated enthalpies (of metal halides, carbonyls and RuO₄), all four methods put the way from the gaseous precursor to the film too far uphill, by a mean 1.6 to 1.9 eV a molecule (47% to 57% of the mean size). Their spread doesn't show this error, and how it's shared among the steps is unknown.", "That check is of clean faces. Among spectators only two values were checked, water's binding among O on Ru and CO's barrier to burning among O on Rh (with 0.44 of a layer, against the measured 0.5), and the mean absolute error was 0.18 eV (20% of the mean size) in rev-vdW-DF2, 0.33 (37%) in r²SCAN+rVV10, 0.18 (21%) in optB88-vdW and 0.27 (30%) in RPBE. These are too few for a pass.", "A lower arrangement may exist. A fragment that is no step's reactant has seldom had such a start.", "Of 161 random states and tops on covered faces, a search twice as long from another seed found one lower by over 0.1 eV for 29 (18%), by 1.12 eV at most, and only a higher one for 25. It found one for 1 of the 2 that had none.", "In 14 random cases with no spin in the narrower cells, VASP's r²SCAN+rVV10 gave the saddles' heights over their two ends within 0.008 eV of this program's on average (1.0% of their mean size), and 0.04 eV at worst."], "outcome": "The top is a saddle that was converged on DFT's forces, with a negative curvature along its mode. DFT relaxations from its two sides gave the structures before and after it. Those could stop at 0.05 eV/Å, so either may be a shelf and no true minimum.", "top_above_the_reactants_eV": {"covered": {"rev-vdW-DF2": 0.1, "r²SCAN+rVV10": 0.09, "optB88-vdW": 0.06, "RPBE": -0.03, "range": "0.13 eV, of values near zero (0.04 eV without RPBE)"}, "clean": {"rev-vdW-DF2": 0.36, "r²SCAN+rVV10": 0.45, "optB88-vdW": 0.46, "RPBE": 0.76}}, "top_above_the_free_molecule_eV": {"covered": {"rev-vdW-DF2": -2.18, "r²SCAN+rVV10": -2.63, "optB88-vdW": -2.48, "RPBE": 0.4, "range": "3.03 eV, 158% of their mean size (0.45 eV without RPBE)", "signs": "differ, but only by RPBE's"}, "clean": {"rev-vdW-DF2": -1.17, "r²SCAN+rVV10": -1.08, "optB88-vdW": -1.25, "RPBE": 0.5}}, "rise_of_the_top_from_the_clean_face_eV": {"rev-vdW-DF2": -1.01, "r²SCAN+rVV10": -1.54, "optB88-vdW": -1.23, "RPBE": -0.1, "range": "1.44 eV, 148% of their mean size (0.53 eV without RPBE)", "signs": "agree"}, "rates": {"about": "By transition-state theory, at kT/h over the highest in free energy of the top and the two sides, with no tunnelling, diffusion or count of equivalent paths. Where two fragments meet, a constant is per site, and is to be multiplied by both coverages. The adsorbate's atoms vibrate harmonically on a rigid slab, with imaginary modes and those under 50 cm⁻¹ raised to that, which understates the entropy of what is loosely bound. They leave out the layer's own vibrations and the entropy of its arrangements. The products apart have no energy here, so no rise to them is counted.", "°C": [200, 300, 400], "forward": {"rev-vdW-DF2_zero_point_change_to_the_top_eV": -0.03, "rev-vdW-DF2_prefactor_over_the_top_at_300_°C_per_s": "5.5e+12", "log10_rate_constant_per_s": {"rev-vdW-DF2": [11.9, 12.1, 12.2], "r²SCAN+rVV10": [12.1, 12.2, 12.3], "optB88-vdW": [12.4, 12.4, 12.5], "RPBE": [13.0, 13.1, 13.1], "range": [1.1, 1.0, 0.9], "range_without_RPBE": [0.5, 0.3, 0.3]}}, "from_the_gas": {"about": "Of an ideal gas that is trapped at every collision, and then either leaves or takes this step, on 15 sites a nm².", "collisions_per_site_and_s_at_10_Pa": [5200.0, 4700.0, 4400.0], "log10_chance_per_collision": {"rev-vdW-DF2": [0.0, 0.0, 0.0], "r²SCAN+rVV10": [0.0, 0.0, 0.0], "optB88-vdW": [0.0, 0.0, 0.0], "RPBE": [-11.7, -10.9, -10.3], "range": [11.7, 10.9, 10.3], "range_without_RPBE": [0.0, 0.0, 0.0]}}}, "in_rev-vdW-DF2": {"apart": {"Ru(tmm)(CO)3*": "Ru to 3 Al; C to 1 Al (×2); C to 3 Al (×2); O to 2 Al (×2)"}, "along_the_path": {"before": {"eV_against_the_top_on_the_structures_mesh": -0.12, "parting_Ru1–C16_Å": 2.5, "bonded": "Ru to 3 Al; C to 1 Al (×2); C to 3 Al (×2); O to 2 Al (×2)"}, "top": {"eV_against_the_top_on_the_structures_mesh": 0.0, "parting_Ru1–C16_Å": 3.15, "bonded": "Ru to 3 Al; C to 1 Al (×2); C to 3 Al; O to 2 Al (×2); C to 5 Al"}, "after": {"eV_against_the_top_on_the_structures_mesh": -0.04, "parting_Ru1–C16_Å": 3.5, "bonded": "Ru to 3 Al; C to 1 Al; C to 2 Al; O to 2 Al (×2); C to 4 Al"}}, "at_the_top": {"bonds_to_the_slab_Å": {"Ru1–Al(l)": [2.51, 2.52, 2.58], "C2–Al(l)": [2.0], "C12–Al(l)": [2.48], "C14–Al(l)": [2.01, 2.06], "C14–Al(s)": [2.51], "O15–Al(l)": [1.85, 1.89], "C16–Al(l)": [2.01, 2.1, 2.19, 2.54], "C16–Al(s)": [2.06], "O17–Al(l)": [1.83, 1.87]}, "own_bonds_Å": {"Ru1–C5": 2.3, "C2–C5": 1.49, "Ru1–C6": 2.27, "C5–C6": 1.42, "Ru1–C9": 2.22, "C5–C9": 1.44, "Ru1–C12": 1.85, "C12–O13": 1.17, "Ru1–C14": 2.32, "C14–O15": 1.48, "C16–O17": 1.54}, "bader_charge_e": -7.47, "bader_charges_e": {"Ru1": -0.51, "C2": -0.58, "C5": -0.06, "C6": -0.13, "C9": -0.15, "C12": 0.7, "O13": -1.12, "C14": -1.26, "O15": -1.42, "C16": -1.74, "O17": -1.37}, "work_function_eV": {"the_layer_alone": 4.27, "with_it": 4.33}, "wavenumbers_cm-1": "51 68 77 93 130 142 149 192 232 273 296 313 336 346 377 386 399 401 435 449 470 479 519 524 600 615 622 647 719 736 745 768 821 895 919 952 985 1033 1057 1297 1339 1396 1432 1461 1887 2956 3010 3019 3036 3098 3118", "structure_Å": "Ru1 0.00 0.00 4.06; C2 1.70 -2.81 4.70; H3 2.69 -2.94 5.16; H4 1.13 -3.74 4.83; C5 0.99 -1.65 5.31; C6 1.65 -0.42 5.55; H7 2.69 -0.31 5.24; H8 1.35 0.20 6.40; C9 -0.44 -1.62 5.51; H10 -1.02 -2.48 5.17; H11 -0.82 -1.14 6.42; C12 -0.65 1.26 5.24; O13 -1.02 1.96 6.11; C14 1.57 0.26 2.37; O15 2.65 -0.70 2.67; C16 0.08 -2.32 1.92; O17 -1.02 -3.12 2.63; Al(l) -0.27 2.27 3.00; Al(l) -0.25 -0.28 1.57; Al(l) -2.44 -0.13 3.26; Al(l) 1.92 -2.44 2.74; Al(s) 1.81 -0.08 -0.10; Al(l) 2.02 2.09 1.66; Al(l) 4.12 -0.11 1.71; Al(s) -0.19 -2.25 -0.12; Al(l) -2.44 -2.35 1.69; Al(l) -0.26 -4.46 1.62"}}, "notes": ["Ru(tmm)(CO)3* is bound differently on the clean face (Ru to 1 Al; C to 1 Al; O to 1 Al (×2)), so the two faces' values are of unlike states.", "Where a top lies below the reactants or the products, the barrier is only the rise to the higher of those.", "In RPBE the reactant lies above the free molecule at this structure, so barriers and rates from that state mean little there."], "doubts": ["Some of these results are doubtful; see the notes after them."], "notes_on_the_results": {"doubts": ["Ru(tmm)(CO)3* moves an atom of the slab or the layer by 0.94 Å, so it doesn't simply lie on the face as that was cut.", "In rev-vdW-DF2 1 of 5 starts of Ru(tmm)(CO)3* didn't stay as they were. The lowest of those moved an atom of the surface by 2.0 Å, 0.41 eV above the given state.", "On a rigid slab the saddle has no imaginary mode, so its lowest one is left out of the rates.", "The top moves an atom of the slab or the layer by 1.02 Å, so it doesn't simply lie on the face as that was cut.", "The layer itself may not last. In rev-vdW-DF2 a structure of it in which a copy rose out of contact with the slab lay 0.27 eV lower, and was set aside."]}, "run_times": ["a search for a fragment's layers with the learned potential PET-MAD (162 atoms): 1,801 s on 16 vCPUs (AMD EPYC).", "anneals by molecular dynamics, and relaxations with a learned potential, and not DFT (150 atoms): 136 s on one shared H100.", "relaxations with a learned potential, and not DFT (150 atoms): 1 s on one shared H100.", "rev-vdW-DF2 relaxation of a slab in our DFT code, 5 runs (150 atoms): 68 to 372 s each on 16 vCPUs (AMD EPYC, Intel Xeon).", "rev-vdW-DF2 single point on a slab in our DFT code, with a search for lower electronic states, 4 runs (150 to 167 atoms): 108 to 848 s each on 16 vCPUs (AMD EPYC, Intel Xeon).", "a search for a fragment's poses with the learned potential PET-MAD (167 atoms): 2,856 s on 16 vCPUs (AMD EPYC).", "a search for a step's saddles with the learned potential PET-MAD (167 atoms): 2,379 s on 16 vCPUs (Intel Xeon).", "rev-vdW-DF2 search for a saddle and its ends in our DFT code, with the learned potential PET-MAD choosing the steps (167 atoms): 1,310 s on 16 vCPUs (Intel Xeon).", "r²SCAN+rVV10 single point on a slab in our DFT code, with a search for lower electronic states, 2 runs (150 to 167 atoms): 275 to 748 s each on 16 vCPUs (AMD EPYC, Intel Xeon).", "optB88-vdW single point on a slab in our DFT code, with a search for lower electronic states, 2 runs (150 to 167 atoms): 121 to 283 s each on 16 vCPUs (AMD EPYC, Intel Xeon).", "RPBE single point on a slab in our DFT code, with a search for lower electronic states, 2 runs (150 to 167 atoms): 72 to 166 s each on 16 vCPUs (AMD EPYC, Intel Xeon).", "rev-vdW-DF2 force constants of an adsorbate by finite differences in our DFT code, 3 runs (167 atoms): 928 to 2,848 s each on 16 vCPUs (AMD EPYC, Intel Xeon)."]}